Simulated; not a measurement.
{"formula": "Sr5GeSi2", "space_group": "I4/mcm", "property": "Bader charges", "method": {"name": "r²SCAN, with Bader's analysis of the density", "program": "our DFT code", "known_error": "In our tests on over 100 crystals, our DFT code's and VASP's mean charges of an element differed by 0.01 e in the median, and by about 0.3 e at most, in perchlorates, where our DFT code's match a calculation with all the electrons."}, "notes": ["A Bader charge is not an oxidation state: in a salt it's usually smaller, and in an alloy it also counts how the atoms share the space.", "Our own script averages the atoms' charges, and gives any maximum of the density on a bond between two like atoms of a non-metal or metalloid to those atoms.", "Electrons between the atoms, as in an electride, count as an atom's unless the density has a maximum there."], "structure": {"cell": {"a": 8.103, "c": 15.833}, "sites": [["Sr", "4c", 0, 0, 0], ["Sr", "16l", 0.1809, 0.6809, 0.1394], ["Ge", "4a", 0, 0, 0.25], ["Si", "8h", 0.3925, 0.8925, 0]], "relaxed_in": "r²SCAN", "starting_structure": "a calculated one from the Alexandria database"}, "values": {"mean_charges_e": {"Sr": 1.26, "Ge": -2.56, "Si": -1.88}, "mean_basin_volumes_Å3": {"Sr": 23.5, "Ge": 61.6, "Si": 40.5}}, "ground_state": {"method": "r²SCAN", "program": "our DFT code", "energy_above_hull_meV_per_atom": 1, "magnetic_order": "none"}, "run_times": {"this_property": ["Our DFT code, r²SCAN single point with Bader charges (16 atoms, 200 k-points): 14 s on 16 vCPUs (AMD EPYC)."]}}